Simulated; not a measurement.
{"formula": "Rb4PtSi2O7", "space_group": "P-1", "property": "spin–orbit splittings at the band edges", "method": {"name": "r²SCAN with spin–orbit coupling", "program": "dft", "known_error": "In our tests on 11 semiconductors with no atom heavier than tellurium, r²SCAN's split-off energies were typically 5% under the measured ones (in Carrier and Wei, arXiv:cond-mat/0403409), while its gaps are usually too narrow, and its spin splittings have had only one test against measurement (Sakano et al., arXiv:1205.3005)."}, "notes": ["The bands, and so the gap, were made self-consistent with spin–orbit coupling, with no atom moved.", "The crystal has an inversion, which with time reversal keeps every level twofold, so no band's spins are split.", "Coordinates of k are in the reciprocal axes of the conventional cell.", "The remaining notes are on the crystal's structure and ground state.", "In our tests on compounds of Rh, Ir, Pd, Pt or Au with oxygen or a halogen, the gap in r²SCAN was typically 30 to 50% narrower than HSE06's, which may itself be too wide.", "With spin–orbit coupling a gap in r²SCAN is usually too narrow, so it needn't be nearer the real one than the gap without."], "structure": {"cell": {"a": 6.221, "b": 7.244, "c": 7.199, "alpha": 114.65, "beta": 98.5, "gamma": 107.97}, "sites": [["Rb", "2i", 0.1741, 0.4134, 0.785], ["Rb", "2i", 0.4416, 0.9581, 0.727], ["Pt", "1a", 0, 0, 0], ["Si", "2i", 0.2904, 0.4296, 0.283], ["O", "1h", 0.5, 0.5, 0.5], ["O", "2i", 0.0294, 0.272, 0.2761], ["O", "2i", 0.3054, 0.6471, 0.2712], ["O", "2i", 0.3278, 0.2435, 0.0732]], "relaxed_in": "r²SCAN", "starting_structure": "a guess, made by putting other elements into another crystal's structure, and relaxing or resizing it with learned potentials"}, "values": {"r²SCAN_gap_without_the_coupling_eV": 2.94, "r²SCAN_gap_with_the_coupling_eV": 2.83, "valence_top_at": "zone-boundary point k = (0, 0.5, 0)", "conduction_bottom_at": "zone-boundary point k = (0, 0.5, −0.5)", "valence_spin_splitting_meV": 0, "valence_spin_splitting_coefficient_α_eV_Å": 0, "conduction_spin_splitting_meV": 0, "conduction_spin_splitting_coefficient_α_eV_Å": 0}, "ground_state": {"method": "r²SCAN", "program": "dft", "energy_above_hull_meV_per_atom": 2, "magnetic_order": "none"}, "notes_on_the_results": {"notes": ["Without the coupling, the valence edge at the zone-boundary point k = (0, 0.5, 0) has three levels within 757 meV. With it, the second pair of levels there lies 326 meV lower than the first, and the third 1.06 eV lower. The closest fit to one threefold level has a split-off energy of 658 meV. That doesn't count as a value, since levels so far apart may be unrelated, and fit by chance.", "Without the coupling, the conduction edge isn't a threefold level that lies clear of the other bands, so it gets no split-off energy."]}, "run_times": {"this_property": ["r²SCAN+SOC single point with band energies (14 atoms, 45 k-points, with a search for the band edges over many further k-points): 15 s on 16 vCPUs (Intel Xeon)."]}}